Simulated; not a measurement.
{"material": "amorphous SiO₂/largely crystalline HfO₂ with an oxide layer of 75% Ti and 25% V", "family": "dipole layers between amorphous silica and largely crystalline hafnia", "design": {"dopant": "V", "codopant": "Ti", "share": 75}, "added_cations_1e14_per_cm2": {"Ti": 5.44, "V": 1.81}, "method": "Learned potentials made this structure. NEP89 quenched the two films, and PET-MAD relaxed them, and then, with every mass set to 25 u, melted the middle of the stack at 5000 K, held it at 3200 K for 4.5 ps, cooled it to 1400 K in 9 ps and then to 100 K, and relaxed it. r²SCAN at 500 eV (PAW, Γ point, dipole correction) then relaxed it for up to 12 steps, towards 0.12 eV/Å. Atoms tagged 0 stayed where the potentials put them, and those tagged 2 moved as one body. The undoped stacks' and crystalline oxides' values were calculated beforehand in the DFT code, with the same PAW files. A threshold shift is the vacuum step of a blank, which is the same stack with a layer of HfO₂, less this stack's.", "check_against_measurements": "This method missed its check: for six elements, differences between mean shifts were 0.32 V off, where 0.25 was allowed and predicting no change gives 0.44. That supports a large change's direction, and not its size. The other quantities are unchecked. Measured with Ti alone, in other stacks: about +0.25 V for 1 nm of its oxide (Maeng et al., Applied Physics Letters 96, 082905, 2010). No measured shift was compared for V.", "limits": "There is no silicon channel, gate metal or fixed charge, and the layer was put at the interface by hand. The potentials have no explicit long-range electrostatics. PET-MAD's energies favour large dipoles more than r²SCAN's do, so it probably exaggerates differences between layers. The slab's free faces can set its gap. The melt's height is fixed by an assumed volume for each oxide, which the added thickness mostly repeats.", "note": "This is one small glass. Its step scatters from glass to glass by 0.6 to 1.2 V, depending on the layer, so only the mean of many is a prediction. A state's shares are as the DFT code divides it among the atoms, and another division would give other shares.", "zero_of_the_shifts": "The blank only adds HfO₂ to HfO₂, which should shift nothing, yet its vacuum step lies 0.26 ± 0.05 V from that of the stack with no layer, for an unknown cause. So the zero of these shifts is unsure by about that much, and those from the blank were mostly more negative than the measured ones. This layer's mean shift is negative from the blank and positive from the stack with no layer, so the calculation doesn't show which way it moves a threshold.", "threshold_shift_of_all_cells_V": {"mean": -0.18, "standard_error": 0.066, "cells": 126, "mean_from_the_stack_with_no_layer": 0.095}, "r2SCAN": {"vacuum_step_hafnia_less_silica_eV": -1.967, "slab_gap_eV": 2.862, "highest_filled_state_shares": {"Si": 0.03, "O": 0.96, "Hf": 0.0, "Ti": 0.0, "V": 0.0}, "lowest_empty_state_shares": {"Si": 0.0, "O": 0.23, "Hf": 0.03, "Ti": 0.4, "V": 0.34}, "threshold_shift_V": 0.548, "largest_force_left_eV_per_angstrom": 0.088, "dopants": {"Ti": {"effective_coordination_number": 4.45, "oxygen_bond_angstrom": 1.879, "share_of_its_oxygens_on_Si": 0.36, "share_of_its_oxygens_on_Hf": 0.5}, "V": {"effective_coordination_number": 3.93, "oxygen_bond_angstrom": 1.708, "share_of_its_oxygens_on_Si": 0.12, "share_of_its_oxygens_on_Hf": 0.75}}, "Si_O_Si_bridges": 42, "oxygens_on_one_Si": 12, "O_O_bonds": 0}, "structure_from_the_learned_potentials": {"cell_angstrom": [10.5, 10.5, 29.0], "elements": "Si O O Si Si Si Si O O Si Si O Si O O O O O O Si O O Si O O O O Si O Si O Si O O O O O O Si O O O Si O Si O Si Si O Si O Si Si O O Si O O O O O O O Si O Si O O O O O O O O O Hf Hf Hf O O O Hf O Hf O Hf O Hf Hf Hf O O O Hf O O Hf Hf O O Hf Hf O O O Hf O O Hf O O Hf O O O O O Hf Hf O O Hf O O Hf O O Hf Hf O O O O O O O O O O O Hf O O O Ti Ti O Ti O O O O O O Ti O O O O O V V O O O O Ti O Ti", "tags": "0001100000110101011101100110010111110111010011111000110111100100101010101212122222122221221121121121212111221112112121221122122221112112112111221111111111111111111111111", "positions_angstrom": [[0.76, 0.581, 5.784], [4.452, 4.374, 7.95], [8.65, 3.185, 6.673], [6.512, 1.22, 12.469], [9.689, 4.934, 10.358], [4.683, 7.5, 6.484], [5.706, 1.906, 5.877], [0.191, 9.733, 6.491], [2.17, 0.05, 5.132], [8.631, 1.666, 6.084], [9.035, 7.774, 11.167], [2.984, 8.181, 10.192], [9.533, 9.768, 7.634], [7.544, 4.247, 13.623], [4.379, 6.017, 5.871], [8.865, 4.341, 11.626], [1.183, 1.844, 6.71], [1.67, 10.475, 10.341], [9.309, 6.5, 10.2], [7.563, 0.847, 15.189], [5.341, 3.475, 5.612], [5.816, 9.976, 8.973], [5.605, 5.141, 9.056], [3.704, 10.429, 7.387], [3.813, 7.754, 7.84], [5.704, 6.844, 15.48], [0.74, 4.6, 10.658], [9.352, 4.511, 7.277], [2.787, 3.875, 5.973], [4.126, 5.573, 11.433], [4.206, 8.718, 5.493], [1.708, 1.783, 13.188], [10.0, 10.116, 9.117], [1.868, 0.463, 14.094], [2.695, 1.756, 11.931], [6.39, 0.117, 11.366], [7.197, 1.58, 5.334], [5.509, 8.251, 11.069], [2.039, 4.51, 9.684], [4.647, 6.063, 9.982], [8.646, 0.603, 7.327], [3.12, 4.396, 10.922], [1.56, 3.396, 6.921], [2.054, 3.38, 8.466], [2.567, 7.473, 8.82], [0.177, 2.021, 12.713], [3.953, 8.302, 11.449], [3.037, 0.521, 10.97], [1.18, 8.318, 8.662], [7.62, 7.162, 7.632], [9.89, 1.242, 5.091], [4.726, 0.668, 8.417], [6.43, 9.377, 10.369], [2.002, 4.084, 16.427], [8.622, 8.436, 7.629], [0.665, 9.32, 9.873], [7.904, 8.696, 10.416], [3.966, 1.116, 9.766], [6.319, 4.052, 10.038], [9.582, 4.357, 8.873], [0.354, 4.46, 6.642], [3.661, 9.832, 11.93], [4.675, 0.869, 5.157], [4.265, 4.461, 6.326], [10.462, 8.586, 11.15], [3.661, 10.243, 5.762], [2.155, 5.922, 8.877], [8.454, 5.859, 7.048], [3.588, 6.916, 12.241], [5.608, 1.663, 7.494], [6.776, 6.274, 8.759], [6.298, 7.531, 6.745], [3.934, 1.022, 16.031], [6.48, 1.667, 23.907], [4.699, 2.908, 17.989], [5.042, 1.666, 22.381], [3.708, 10.165, 19.664], [10.298, 5.161, 22.377], [6.154, 10.415, 22.094], [8.925, 5.16, 23.845], [3.628, 6.921, 21.901], [10.292, 1.666, 22.378], [3.059, 5.705, 19.582], [5.04, 8.667, 22.387], [3.626, 10.419, 21.898], [7.628, 10.414, 23.479], [8.887, 3.406, 21.893], [4.966, 6.883, 19.337], [7.63, 6.914, 23.479], [7.631, 3.411, 23.477], [9.867, 8.867, 20.333], [4.816, 3.896, 15.27], [3.669, 8.671, 23.859], [8.875, 5.764, 14.012], [2.961, 8.6, 15.544], [8.88, 6.916, 21.894], [0.746, 1.708, 18.456], [8.681, 0.201, 19.824], [1.228, 8.666, 23.906], [8.777, 4.999, 19.701], [2.378, 6.916, 23.483], [7.234, 3.755, 19.979], [6.163, 3.414, 22.086], [7.952, 9.114, 18.759], [9.676, 0.34, 18.021], [3.69, 3.462, 19.708], [0.914, 3.414, 22.086], [6.486, 5.162, 23.907], [2.191, 10.439, 15.959], [2.248, 0.324, 18.284], [4.381, 8.201, 17.872], [2.379, 3.414, 23.48], [6.878, 6.775, 19.294], [8.763, 1.834, 14.721], [0.907, 6.916, 22.093], [5.361, 4.778, 20.212], [0.905, 10.417, 22.092], [8.755, 7.313, 19.732], [2.375, 10.417, 23.483], [8.921, 8.666, 23.849], [5.492, 2.451, 12.31], [9.162, 9.14, 17.099], [3.67, 1.666, 23.855], [3.636, 3.412, 21.898], [6.096, 5.008, 16.273], [6.155, 6.917, 22.095], [1.234, 5.163, 23.906], [10.292, 8.666, 22.379], [5.046, 5.163, 22.382], [4.706, 5.752, 17.498], [10.1, 4.142, 14.349], [0.918, 1.549, 16.315], [8.877, 10.416, 21.892], [0.566, 9.093, 16.273], [10.275, 1.478, 20.218], [6.481, 8.665, 23.909], [1.881, 3.107, 19.207], [1.72, 6.834, 17.445], [1.228, 1.669, 23.907], [7.469, 1.836, 19.809], [8.993, 5.081, 17.659], [4.962, 8.712, 20.31], [3.674, 5.165, 23.851], [8.92, 1.661, 23.852], [6.626, 3.862, 11.899], [1.377, 7.406, 15.757], [2.051, 3.112, 14.112], [0.581, 3.234, 15.728], [4.327, 1.613, 20.291], [2.89, 6.169, 15.126], [5.14, 0.238, 18.263], [5.309, 5.037, 12.375], [7.883, 2.035, 12.096], [8.071, 5.563, 15.887], [3.116, 4.363, 15.035], [6.558, 0.588, 13.946], [10.462, 6.713, 14.953], [6.712, 1.601, 16.379], [8.669, 7.218, 12.646], [8.06, 9.903, 15.705], [5.128, 1.469, 17.143], [1.811, 6.861, 19.214], [10.124, 3.483, 17.338], [9.298, 7.12, 17.732], [7.177, 4.193, 17.912], [2.297, 8.401, 19.725], [9.137, 2.85, 13.179], [0.303, 6.324, 19.71], [4.205, 7.278, 16.319]]}, "structure_after_r2SCAN": {"cell_angstrom": [10.5, 10.5, 29.0], "elements": "Si O O Si Si Si Si O O Si Si O Si O O O O O O Si O O Si O O O O Si O Si O Si O O O O O O Si O O O Si O Si O Si Si O Si O Si Si O O Si O O O O O O O Si O Si O O O O O O O O O Hf Hf Hf O O O Hf O Hf O Hf O Hf Hf Hf O O O Hf O O Hf Hf O O Hf Hf O O O Hf O O Hf O O Hf O O O O O Hf Hf O O Hf O O Hf O O Hf Hf O O O O O O O O O O O Hf O O O Ti Ti O Ti O O O O O O Ti O O O O O V V O O O O Ti O Ti", "tags": "0001100000110101011101100110010111110111010011111000110111100100101010101212122222122221221121121121212111221112112121221122122221112112112111221111111111111111111111111", "positions_angstrom": [[0.76, 0.581, 5.784], [4.452, 4.374, 7.95], [8.65, 3.185, 6.673], [6.504, 1.342, 12.488], [9.699, 4.978, 10.331], [4.683, 7.5, 6.484], [5.706, 1.906, 5.877], [0.191, 9.733, 6.491], [2.17, 0.05, 5.132], [8.631, 1.666, 6.084], [9.052, 7.843, 11.133], [3.025, 8.263, 10.162], [9.533, 9.768, 7.634], [7.59, 4.514, 13.598], [4.379, 6.017, 5.871], [8.844, 4.371, 11.557], [1.183, 1.844, 6.71], [1.653, 10.552, 10.353], [9.316, 6.548, 10.188], [7.506, 1.171, 15.214], [5.341, 3.475, 5.612], [5.81, 10.012, 9.021], [5.591, 5.164, 9.047], [3.704, 10.429, 7.387], [3.813, 7.754, 7.84], [5.783, 7.193, 15.441], [0.747, 4.654, 10.649], [9.352, 4.511, 7.277], [2.787, 3.875, 5.973], [4.121, 5.631, 11.402], [4.206, 8.718, 5.493], [1.783, 2.104, 13.189], [10.0, 10.144, 9.109], [1.931, 0.846, 14.184], [2.702, 1.877, 11.903], [6.458, 0.182, 11.432], [7.197, 1.58, 5.334], [5.514, 8.333, 11.139], [2.037, 4.536, 9.665], [4.654, 6.124, 9.961], [8.646, 0.603, 7.327], [3.132, 4.446, 10.889], [1.56, 3.396, 6.921], [2.054, 3.38, 8.466], [2.571, 7.51, 8.823], [0.23, 2.297, 12.766], [3.943, 8.378, 11.455], [3.019, 0.605, 10.978], [1.194, 8.366, 8.668], [7.62, 7.162, 7.632], [9.89, 1.242, 5.091], [4.726, 0.668, 8.417], [6.44, 9.448, 10.419], [2.162, 4.487, 16.331], [8.622, 8.436, 7.629], [0.68, 9.379, 9.867], [7.902, 8.743, 10.398], [3.961, 1.145, 9.758], [6.296, 4.099, 10.056], [9.582, 4.357, 8.873], [0.354, 4.46, 6.642], [3.626, 9.905, 11.943], [4.675, 0.869, 5.157], [4.265, 4.461, 6.326], [10.485, 8.634, 11.139], [3.661, 10.243, 5.762], [2.149, 5.959, 8.875], [8.454, 5.859, 7.048], [3.549, 6.967, 12.205], [5.608, 1.663, 7.494], [6.775, 6.276, 8.755], [6.298, 7.531, 6.745], [3.907, 1.507, 16.116], [6.377, 2.296, 23.942], [4.719, 3.455, 17.989], [4.939, 2.295, 22.416], [3.654, 10.814, 19.737], [10.194, 5.79, 22.412], [6.051, 11.044, 22.129], [8.822, 5.789, 23.88], [3.525, 7.55, 21.936], [10.189, 2.294, 22.413], [3.06, 6.265, 19.606], [4.936, 9.296, 22.422], [3.523, 11.048, 21.933], [7.524, 11.043, 23.514], [8.783, 4.034, 21.928], [4.937, 7.488, 19.314], [7.527, 7.542, 23.514], [7.527, 4.039, 23.512], [9.828, 9.466, 20.37], [4.866, 4.311, 15.283], [3.565, 9.3, 23.894], [8.886, 6.021, 14.084], [2.978, 9.042, 15.59], [8.777, 7.544, 21.929], [0.717, 2.291, 18.48], [8.646, 0.788, 19.838], [1.125, 9.295, 23.941], [8.784, 5.585, 19.762], [2.274, 7.544, 23.518], [7.222, 4.343, 20.066], [6.06, 4.043, 22.12], [7.941, 9.671, 18.801], [9.666, 0.894, 18.043], [3.688, 4.08, 19.693], [0.81, 4.042, 22.121], [6.382, 5.79, 23.942], [2.186, 10.865, 16.05], [2.209, 0.882, 18.346], [4.526, 8.714, 17.767], [2.276, 4.042, 23.515], [6.843, 7.361, 19.382], [8.716, 2.115, 14.714], [0.803, 7.544, 22.128], [5.338, 5.377, 20.238], [0.801, 11.045, 22.127], [8.716, 7.888, 19.773], [2.272, 11.046, 23.518], [8.817, 9.294, 23.884], [5.479, 2.562, 12.285], [9.2, 9.652, 17.17], [3.567, 2.295, 23.89], [3.532, 4.041, 21.932], [6.107, 5.405, 16.361], [6.052, 7.545, 22.13], [1.13, 5.792, 23.941], [10.188, 9.295, 22.414], [4.943, 5.792, 22.417], [4.732, 6.244, 17.518], [10.133, 4.429, 14.311], [0.925, 2.024, 16.336], [8.773, 11.045, 21.927], [0.574, 9.506, 16.305], [10.222, 2.088, 20.239], [6.377, 9.294, 23.944], [1.882, 3.666, 19.231], [1.662, 7.22, 17.445], [1.124, 2.298, 23.942], [7.426, 2.427, 19.877], [9.044, 5.591, 17.726], [4.857, 9.315, 20.328], [3.571, 5.793, 23.886], [8.817, 2.289, 23.887], [6.636, 3.974, 11.896], [1.405, 7.814, 15.747], [2.16, 3.497, 14.009], [0.677, 3.692, 15.717], [4.309, 2.243, 20.332], [2.956, 6.62, 15.142], [5.111, 0.788, 18.362], [5.271, 5.119, 12.393], [7.865, 2.184, 12.161], [8.094, 5.925, 15.941], [3.218, 4.808, 14.9], [6.498, 0.802, 14.007], [10.524, 7.005, 14.987], [6.689, 1.994, 16.386], [8.68, 7.353, 12.628], [8.034, 10.256, 15.78], [5.115, 1.971, 17.187], [1.787, 7.384, 19.197], [10.235, 4.038, 17.347], [9.26, 7.629, 17.78], [7.228, 4.701, 18.007], [2.306, 8.935, 19.597], [9.152, 3.079, 13.165], [0.293, 6.912, 19.784], [4.3, 7.731, 16.264]]}, "run_times": ["melt and quench of 2 cells with the learned potential PET-MAD, 64 runs (169 atoms): 1,965 to 6,290 s each on 4 vCPUs (AMD EPYC, Intel Xeon).", "r²SCAN relaxation, 128 runs (169 atoms): 113 to 1,026 s each on 16 vCPUs (AMD EPYC, Intel Xeon).", "HSE06 single point, 4 runs (169 atoms): 698 to 1,092 s each on 16 vCPUs (AMD EPYC, Intel Xeon)."]}